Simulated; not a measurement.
{"material": "amorphous SiO₂/largely crystalline HfO₂ with an oxide layer of 50% Ga and 50% Lu", "family": "dipole layers between amorphous silica and largely crystalline hafnia", "design": {"dopant": "Ga", "codopant": "Lu", "share": 50}, "added_cations_1e14_per_cm2": {"Ga": 3.63, "Lu": 3.63}, "method": "Learned potentials made this structure. NEP89 quenched the two films, and PET-MAD relaxed them, and then, with every mass set to 25 u, melted the middle of the stack at 5000 K, held it at 3200 K for 4.5 ps, cooled it to 1400 K in 9 ps and then to 100 K, and relaxed it. r²SCAN at 500 eV (PAW, Γ point, dipole correction) then relaxed it for up to 12 steps, towards 0.12 eV/Å. Atoms tagged 0 stayed where the potentials put them, and those tagged 2 moved as one body. The undoped stacks' and crystalline oxides' values were calculated beforehand in the DFT code, with the same PAW files. A threshold shift is the vacuum step of a blank, which is the same stack with a layer of HfO₂, less this stack's.", "check_against_measurements": "This method missed its check: for six elements, differences between mean shifts were 0.32 V off, where 0.25 was allowed and predicting no change gives 0.44. That supports a large change's direction, and not its size. The other quantities are unchecked. No measured shift was compared for Ga. No measured shift was compared for Lu.", "limits": "There is no silicon channel, gate metal or fixed charge, and the layer was put at the interface by hand. The potentials have no explicit long-range electrostatics. PET-MAD's energies favour large dipoles more than r²SCAN's do, so it probably exaggerates differences between layers. The slab's free faces can set its gap. The melt's height is fixed by an assumed volume for each oxide, which the added thickness mostly repeats.", "note": "This is one small glass. Its step scatters from glass to glass by 0.6 to 1.2 V, depending on the layer, so only the mean of many is a prediction. A state's shares are as the DFT code divides it among the atoms, and another division would give other shares.", "zero_of_the_shifts": "The blank only adds HfO₂ to HfO₂, which should shift nothing, yet its vacuum step lies 0.26 ± 0.05 V from that of the stack with no layer, for an unknown cause. So the zero of these shifts is unsure by about that much, and those from the blank were mostly more negative than the measured ones.", "threshold_shift_of_all_cells_V": {"mean": 0.022, "standard_error": 0.071, "cells": 127, "mean_from_the_stack_with_no_layer": 0.288}, "r2SCAN": {"vacuum_step_hafnia_less_silica_eV": -2.278, "slab_gap_eV": 3.84, "highest_filled_state_shares": {"Si": 0.02, "O": 0.93, "Hf": 0.0, "Ga": 0.01, "Lu": 0.04}, "lowest_empty_state_shares": {"Si": 0.04, "O": 0.52, "Hf": 0.23, "Ga": 0.18, "Lu": 0.03}, "threshold_shift_V": 0.673, "largest_force_left_eV_per_angstrom": 0.113, "dopants": {"Ga": {"effective_coordination_number": 3.92, "oxygen_bond_angstrom": 1.854, "share_of_its_oxygens_on_Si": 0.6, "share_of_its_oxygens_on_Hf": 0.47}, "Lu": {"effective_coordination_number": 4.98, "oxygen_bond_angstrom": 2.175, "share_of_its_oxygens_on_Si": 0.52, "share_of_its_oxygens_on_Hf": 0.48}}, "Si_O_Si_bridges": 37, "oxygens_on_one_Si": 22, "O_O_bonds": 0}, "structure_from_the_learned_potentials": {"cell_angstrom": [10.5, 10.5, 29.0], "elements": "Si Si O O Si O O Si O Si Si Si O O O O Si Si O O O O Si O O O O O Si O Si O O O O O Si O Si O Si O O O O O O O O O Si O Si Si Si Si O Si O O O O O Si Si O O O O O O Si O Hf O Hf O O O O O O O O O Hf O Hf Hf O O O O O O Hf Hf O Hf Hf O O O O O O Hf Hf O Hf Hf Hf O O Hf O Hf O O Hf O Hf O O Hf Hf O Hf O O O O O O Hf O O O O Hf O Hf O O Ga O Ga O Lu Lu O O Lu O O Ga O O Lu O Ga O O O", "tags": "01100001000110100010110101011010010101101011100000010111000111101101010122212111112121121221121211112112222111212221222222221211222111221122111111111111111111111111", "positions_angstrom": [[4.136, 7.156, 6.434], [5.754, 10.36, 13.69], [7.472, 2.24, 10.946], [8.192, 3.64, 8.752], [0.783, 10.255, 6.086], [3.46, 0.611, 9.118], [5.888, 6.121, 8.653], [3.807, 7.166, 15.141], [10.328, 5.417, 8.031], [1.398, 2.364, 6.58], [1.23, 7.497, 6.005], [8.38, 8.354, 16.512], [7.514, 7.849, 11.032], [1.045, 3.868, 6.156], [2.618, 2.766, 10.17], [9.166, 0.664, 8.951], [3.33, 0.616, 7.511], [4.938, 7.411, 9.049], [7.133, 9.45, 13.535], [4.761, 0.127, 6.971], [6.558, 3.365, 13.209], [9.636, 6.633, 12.193], [5.347, 4.935, 7.63], [2.991, 0.555, 11.763], [4.253, 4.158, 8.54], [9.437, 8.582, 17.801], [7.31, 9.97, 7.187], [1.549, 6.467, 9.798], [9.106, 7.858, 11.208], [4.71, 5.647, 6.315], [8.485, 3.342, 10.321], [0.608, 2.029, 7.96], [0.932, 1.259, 5.45], [1.034, 0.65, 10.13], [3.703, 7.352, 7.993], [3.401, 5.089, 10.971], [5.804, 9.42, 7.255], [5.076, 3.109, 10.94], [8.682, 5.401, 12.672], [8.168, 1.87, 6.806], [10.456, 1.537, 9.36], [9.794, 10.191, 6.682], [0.852, 9.958, 14.011], [5.806, 1.04, 12.591], [4.734, 9.407, 18.156], [0.265, 6.257, 5.562], [1.03, 7.616, 7.634], [5.348, 8.243, 6.187], [2.071, 10.156, 7.104], [5.714, 8.797, 8.759], [7.937, 3.423, 7.179], [9.994, 2.745, 10.33], [8.584, 0.428, 7.429], [2.572, 1.144, 10.372], [3.863, 3.79, 10.116], [2.753, 6.568, 10.867], [6.418, 3.913, 7.002], [10.377, 4.962, 6.469], [2.784, 7.264, 5.577], [2.78, 8.457, 14.942], [4.304, 7.379, 10.542], [9.147, 4.444, 13.876], [5.174, 6.952, 14.267], [0.256, 6.779, 8.8], [6.192, 2.474, 11.938], [2.36, 7.409, 12.144], [2.973, 2.084, 6.881], [9.71, 7.604, 9.682], [0.846, 8.879, 5.235], [2.123, 2.035, 17.822], [8.918, 4.305, 6.224], [2.436, 2.799, 16.345], [3.528, 0.36, 23.701], [10.147, 7.357, 22.238], [6.014, 2.108, 21.938], [0.641, 3.902, 18.579], [6.011, 5.607, 21.945], [9.909, 0.193, 19.97], [5.226, 5.533, 18.302], [9.782, 3.797, 20.161], [7.102, 9.196, 17.083], [3.84, 3.544, 16.522], [0.762, 9.106, 21.945], [1.613, 9.108, 17.912], [0.76, 5.608, 21.951], [0.696, 7.261, 18.555], [10.015, 5.556, 18.315], [2.234, 2.108, 23.33], [5.691, 7.59, 18.068], [8.776, 3.856, 23.706], [8.737, 2.113, 21.742], [7.337, 3.678, 18.987], [0.654, 7.05, 16.381], [3.49, 2.115, 21.746], [7.33, 7.489, 19.34], [10.147, 3.857, 22.234], [0.724, 0.51, 18.388], [2.095, 1.942, 15.025], [3.54, 2.064, 19.654], [8.459, 2.131, 19.579], [6.012, 9.106, 21.942], [4.678, 7.425, 19.95], [2.165, 0.418, 19.764], [3.488, 9.105, 21.749], [3.525, 3.857, 23.704], [8.734, 5.606, 21.749], [2.233, 5.606, 23.334], [3.351, 9.209, 19.644], [6.62, 4.479, 15.837], [8.46, 9.125, 19.636], [2.233, 9.106, 23.333], [0.959, 8.934, 15.789], [8.776, 0.36, 23.696], [8.774, 7.357, 23.708], [7.482, 9.106, 23.33], [9.88, 7.526, 20.113], [10.15, 0.358, 22.229], [6.335, 3.856, 23.755], [3.485, 5.606, 21.748], [7.484, 2.108, 23.326], [3.524, 7.356, 23.702], [4.9, 0.358, 22.231], [6.337, 0.359, 23.755], [1.085, 3.856, 23.761], [3.539, 5.553, 19.606], [7.482, 5.606, 23.332], [2.209, 7.41, 19.851], [5.744, 3.678, 17.467], [1.087, 0.358, 23.756], [1.084, 7.359, 23.765], [6.334, 7.358, 23.758], [4.388, 7.293, 16.622], [4.923, 1.87, 18.159], [9.612, 9.214, 11.966], [4.896, 3.857, 22.23], [8.736, 9.103, 21.747], [2.17, 3.8, 19.815], [1.133, 3.873, 16.434], [0.762, 2.109, 21.942], [4.897, 7.355, 22.232], [4.583, 0.357, 20.242], [6.035, 0.457, 17.198], [7.452, 0.392, 19.113], [2.103, 5.648, 18.073], [6.677, 6.055, 14.969], [4.674, 9.299, 13.107], [8.979, 9.854, 13.544], [9.975, 2.188, 18.242], [7.868, 2.97, 14.717], [5.969, 7.719, 12.329], [7.044, 2.107, 16.69], [5.533, 0.286, 15.246], [2.544, 9.353, 12.824], [7.576, 6.938, 16.381], [4.638, 3.812, 20.108], [0.476, 1.145, 14.736], [9.225, 1.174, 14.15], [7.328, 6.193, 13.257], [8.353, 5.553, 19.626], [2.927, 5.836, 14.909], [1.744, 5.588, 16.186], [0.358, 0.29, 16.424], [8.373, 4.654, 11.244], [9.283, 8.809, 15.229]]}, "structure_after_r2SCAN": {"cell_angstrom": [10.5, 10.5, 29.0], "elements": "Si Si O O Si O O Si O Si Si Si O O O O Si Si O O O O Si O O O O O Si O Si O O O O O Si O Si O Si O O O O O O O O O Si O Si Si Si Si O Si O O O O O Si Si O O O O O O Si O Hf O Hf O O O O O O O O O Hf O Hf Hf O O O O O O Hf Hf O Hf Hf O O O O O O Hf Hf O Hf Hf Hf O O Hf O Hf O O Hf O Hf O O Hf Hf O Hf O O O O O O Hf O O O O Hf O Hf O O Ga O Ga O Lu Lu O O Lu O O Ga O O Lu O Ga O O O", "tags": "01100001000110100010110101011010010101101011100000010111000111101101010122212111112121121221121211112112222111212221222222221211222111221122111111111111111111111111", "positions_angstrom": [[4.136, 7.156, 6.434], [5.605, 10.37, 13.523], [7.458, 2.166, 10.867], [8.192, 3.64, 8.752], [0.783, 10.255, 6.086], [3.46, 0.611, 9.118], [5.888, 6.121, 8.653], [3.374, 6.923, 14.806], [10.328, 5.417, 8.031], [1.398, 2.364, 6.58], [1.23, 7.497, 6.005], [7.984, 8.174, 16.165], [7.313, 7.646, 10.91], [1.045, 3.868, 6.156], [2.581, 2.781, 10.14], [9.166, 0.664, 8.951], [3.33, 0.616, 7.511], [4.938, 7.411, 9.049], [6.917, 9.376, 13.374], [4.761, 0.127, 6.971], [6.475, 3.17, 13.16], [9.417, 6.629, 12.228], [5.347, 4.935, 7.63], [2.97, 0.614, 11.761], [4.253, 4.158, 8.54], [9.024, 8.402, 17.463], [7.31, 9.97, 7.187], [1.531, 6.455, 9.792], [8.898, 7.756, 11.108], [4.71, 5.647, 6.315], [8.476, 3.292, 10.302], [0.608, 2.029, 7.96], [0.932, 1.259, 5.45], [1.035, 0.628, 10.12], [3.703, 7.352, 7.993], [3.401, 5.078, 10.957], [5.804, 9.42, 7.255], [5.07, 3.104, 10.864], [8.498, 5.352, 12.674], [8.168, 1.87, 6.806], [10.457, 1.526, 9.352], [9.794, 10.191, 6.682], [0.543, 9.852, 13.707], [5.69, 0.906, 12.3], [4.32, 9.262, 17.75], [0.265, 6.257, 5.562], [1.03, 7.616, 7.634], [5.348, 8.243, 6.187], [2.071, 10.156, 7.104], [5.714, 8.797, 8.759], [7.937, 3.423, 7.179], [9.993, 2.719, 10.345], [8.584, 0.428, 7.429], [2.562, 1.164, 10.349], [3.842, 3.784, 10.084], [2.734, 6.537, 10.843], [6.418, 3.913, 7.002], [10.377, 4.962, 6.469], [2.784, 7.264, 5.577], [2.419, 8.286, 14.707], [4.239, 7.393, 10.515], [8.919, 4.416, 13.923], [4.766, 6.653, 13.975], [0.256, 6.779, 8.8], [6.151, 2.375, 11.812], [2.319, 7.354, 12.125], [2.973, 2.084, 6.881], [9.629, 7.508, 9.655], [0.846, 8.879, 5.235], [1.705, 1.876, 17.497], [8.918, 4.305, 6.224], [2.071, 2.679, 16.059], [3.039, 0.187, 23.303], [9.659, 7.185, 21.84], [5.525, 1.936, 21.54], [0.193, 3.745, 18.218], [5.523, 5.435, 21.547], [9.44, 0.03, 19.566], [4.803, 5.424, 18.037], [9.315, 3.6, 19.747], [6.715, 9.045, 16.708], [3.4, 3.511, 16.344], [0.274, 8.934, 21.547], [1.204, 8.926, 17.58], [0.271, 5.436, 21.553], [0.239, 7.078, 18.18], [9.553, 5.38, 17.907], [1.746, 1.936, 22.932], [5.267, 7.452, 17.69], [8.288, 3.684, 23.308], [8.248, 1.941, 21.344], [6.817, 3.636, 18.857], [0.202, 6.892, 16.014], [3.001, 1.942, 21.348], [6.87, 7.346, 18.99], [9.659, 3.685, 21.837], [0.285, 0.345, 18.044], [1.862, 1.781, 14.74], [3.051, 1.884, 19.27], [7.951, 1.993, 19.014], [5.524, 8.934, 21.544], [4.207, 7.311, 19.568], [1.694, 0.24, 19.428], [3.0, 8.933, 21.351], [3.037, 3.685, 23.306], [8.246, 5.434, 21.351], [1.745, 5.434, 22.936], [2.893, 9.032, 19.237], [6.24, 4.235, 15.722], [8.02, 8.95, 19.281], [1.745, 8.934, 22.935], [0.587, 8.769, 15.465], [8.288, 0.188, 23.298], [8.286, 7.185, 23.31], [6.994, 8.934, 22.932], [9.429, 7.325, 19.74], [9.662, 0.186, 21.831], [5.846, 3.684, 23.358], [2.996, 5.434, 21.35], [6.996, 1.936, 22.928], [3.036, 7.184, 23.305], [4.412, 0.186, 21.833], [5.849, 0.187, 23.358], [0.596, 3.684, 23.364], [3.044, 5.417, 19.209], [6.994, 5.434, 22.935], [1.752, 7.204, 19.483], [5.288, 3.559, 17.376], [0.599, 0.186, 23.358], [0.596, 7.187, 23.367], [5.846, 7.186, 23.36], [3.95, 7.018, 16.299], [4.464, 1.7, 17.784], [9.333, 9.19, 11.726], [4.408, 3.685, 21.832], [8.248, 8.931, 21.35], [1.699, 3.663, 19.474], [0.692, 3.658, 16.058], [0.274, 1.937, 21.544], [4.409, 7.183, 21.834], [4.114, 0.182, 19.833], [5.726, 0.321, 17.037], [6.945, 0.156, 18.863], [1.618, 5.47, 17.683], [6.241, 5.764, 14.755], [4.473, 9.273, 13.176], [8.74, 9.799, 13.306], [9.574, 2.03, 17.812], [7.709, 2.838, 14.726], [5.798, 7.689, 12.279], [6.953, 1.962, 16.943], [5.539, 0.516, 15.014], [2.392, 9.354, 12.681], [7.142, 6.769, 16.099], [4.172, 3.618, 19.652], [0.231, 1.041, 14.44], [8.964, 1.111, 13.93], [7.069, 6.066, 13.156], [7.915, 5.438, 19.253], [2.431, 5.647, 14.536], [1.212, 5.396, 15.776], [0.015, 0.135, 16.081], [8.314, 4.575, 11.255], [8.937, 8.643, 14.927]]}, "run_times": ["melt and quench of 2 cells with the learned potential PET-MAD, 64 runs (164 atoms): 2,019 to 6,539 s each on 4 vCPUs (AMD EPYC, Intel Xeon).", "r²SCAN relaxation, 128 runs (164 atoms): 152 to 1,283 s each on 16 vCPUs (AMD EPYC, Intel Xeon).", "HSE06 single point, 3 runs (164 atoms): 629 to 732 s each on 16 vCPUs (AMD EPYC)."]}